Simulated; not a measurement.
{"formula": "NbV2MoTe8", "space_group": "Pmm2", "property": "magnetic ground state among collinear orders", "method": {"name": "r²SCAN+rVV10", "program": "dft", "known_error": "On metals of V to Ni other than oxides and halides in our tests, it told rightly whether a magnet has a net moment or is an antiferromagnet in 82 of 96, made strong magnets' net moments 14% too large on average, and gave moments to 13 of 22 that have no magnetic order. Its competing phases and elements may have used any of our builds. Put on one zero, their energies agreed within 0.13 meV per atom in nine of ten, but about one magnetic run in fifty ended in another state."}, "notes": ["The moments are spins alone, and a site's is that within a sphere whose radius is about 0.4 of its atom's shortest bond.", "A label such as V1 counts that element's sites, in the structure's order.", "The values with spin–orbit coupling rest on a further run, with no atom moved and the spins started along c. All the others leave it out.", "The polarisation is averaged over about 0.1 eV.", "Moments that are too large can reverse the polarisation's sign, as they do in iron.", "In our tests, without rVV10, r²SCAN made most magnetic metals' net moments too large, a few by over half. A weak moment can be several times too large, and even a large one may not be real."], "caution": "Some of these results are doubtful; see the notes after them.", "structure": {"cell": {"a": 3.62, "b": 13.868, "c": 6.266}, "sites": [["Nb", "1a", 0, 0, 0], ["V", "1b", 0, 0.5, 0.3436], ["V", "1d", 0.5, 0.5, 0.8437], ["Mo", "1c", 0.5, 0, 0.5213], ["Te", "2g", 0, 0.1265, 0.3486], ["Te", "2g", 0, 0.3756, 0.0105], ["Te", "2h", 0.5, 0.1339, 0.8407], ["Te", "2h", 0.5, 0.3756, 0.51]], "relaxed_in": "r²SCAN+rVV10", "starting_structure": "a calculated one, made by putting other elements into a structure from the Materials Project or the Crystallography Open Database and relaxing it with the learned potential PET-OMat"}, "values": {"magnetic_order": "ferrimagnetic", "kind_of_order_is_decided_in_this_method": false, "net_moment_μB_per_formula_unit": 1.25, "magnetisation_T": 0.046, "site_moments_μB": {"Nb": -0.24, "V1": 1.2, "V2": 1.23, "Mo": -0.34, "Te2": -0.12, "Te4": -0.12}, "spin_polarisation_at_fermi_level_percent": 42, "with_spin_orbit": {"sizes_of_spin_moments_μB": {"V": 1.23, "Mo": 0.27}, "net_spin_moment_μB_per_formula_unit": 1.51}, "without_it_on_the_same_k_points": {"sizes_of_spin_moments_μB": {"V": 1.22, "Mo": 0.28}, "net_spin_moment_μB_per_formula_unit": 1.46}, "list_of_orders": [{"order": "parallel spins on V1 and V2 with Nb and Mo opposed", "energy_meV_per_magnetic_atom": -2.0}, {"order": "spins opposed in none of the V1–V2 pairs at 3.62 Å, half of the Mo–V2 pairs at 7.22 Å and half of the Mo–V1 pairs at 7.25 Å", "energy_meV_per_magnetic_atom": -1.4}, {"order": "parallel spins", "energy_meV_per_magnetic_atom": 0}, {"order": "spins opposed in all of the V1–V2 pairs at 3.62 Å, none of the Mo–V2 pairs at 7.22 Å and all of the Mo–V1 pairs at 7.25 Å (0.9 μB on V)", "energy_meV_per_magnetic_atom": 107}]}, "ground_state": {"method": "r²SCAN+rVV10", "program": "dft", "energy_above_hull_meV_per_atom": 76}, "notes_on_the_results": {"notes": ["By their coarse meshes of k-points, the list's energies can be several meV off.", "The magnetic order is undecided, since the lowest states are too close to rank with confidence. One of them has a net moment of 0.7 μB per formula unit, and the values are for another.", "This is the lowest state found from 14 collinear starts. The list's distances and energies, per V, are from rougher runs with fewer k-points, on the structure relaxed from parallel spins. With the two compared states relaxed and with the full k-points, the best other state whose large spins aren't parallel lies 0.4 meV per V higher. The list leaves out further states, from +28 up."]}}